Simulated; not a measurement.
{"formula": "V5GaAl2", "space_group": "I4/mmm", "property": "magnetic moments under pressure", "method": {"name": "r²SCAN, from cells of slightly less and more volume with the shape and atoms relaxed, at 0 K", "program": "dft", "known_error": "In our tests of r²SCAN on three strongly magnetic metals, the net moment's fall with pressure was within 12% of the measured one in two of them, but three times too small in YFe₂, and in 29 crystals whose d ln m/d ln V was 1 or more, another meta-GGA found no magnetic order in half, and typically differed by a factor of two in the rest."}, "caution": "Some of these results are doubtful; see the notes after them.", "structure": {"cell": {"a": 3.695, "c": 16.377}, "sites": [["V", "2a", 0, 0, 0], ["V", "8g", 0, 0.5, 0.1256], ["Ga", "2b", 0, 0, 0.5], ["Al", "4e", 0, 0, 0.249]], "relaxed_in": "r²SCAN", "starting_structure": "a calculated one from the Alexandria database"}, "values": {"log_moment_slope_with_log_volume": null, "hydrostatic_bulk_modulus_GPa": null}, "ground_state": {"method": "r²SCAN", "program": "dft", "energy_above_hull_meV_per_atom": 64, "magnetic_order": "antiferromagnetic"}, "notes_on_the_results": {"notes": ["Under pressure the cell's shape doesn't follow smoothly, so the numbers that follow may be far off, and don't count as results. With 2% less and more volume (steps of 0.02 in ln V), and the shape and atoms relaxed, in the same magnetic order, the pressure changes by +1.65 and −0.66 GPa, which is a bulk modulus of 57.8 GPa. Each 1% of volume changes a by 0.22% and c by 0.34%. The integral of the spin density's size, which is 0.56 μB per atom, changes by −12.56% when squeezed and by +41.80% when stretched. Those make no single slope, as where the spin state changes. The squeezed side alone gives a d ln m/d ln V of 6.28 and the stretched side 20.90, and neither counts as a result.", "Its elastic constants didn't settle whether the structure is mechanically stable, and these results are for it with its symmetry kept.", "The remaining notes are on the crystal's structure and ground state.", "DFT often gives a metal weak moments that the real one lacks, so this one's may not be real."]}, "run_times": {"this_property": ["r²SCAN relaxation in a fixed cell, 7 runs (8 atoms, 800 k-points, spin-polarised): from 17 s to 65 s (both of those: 3 steps) on 16 vCPUs, summing to 4.3 min."]}}